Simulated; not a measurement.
{"formula": "CaSiO3", "space_group": "C2/c", "property": "orbital make-up of the electronic states", "method": {"name": "r²SCAN, with Löwdin's projections of the states", "program": "our DFT code", "known_error": "In our tests on 61 crystals, our DFT code and VASP agreed within 0.05 eV on a centre and 1 point on a share nine times in ten, but another choice of orbitals often changes a share by 10 to 60% of itself, and typically moves a centre by 0.1 eV, or by 0.3 for an early metal's d and 0.7 for a metal's p."}, "notes": ["Our DFT code projects the states on free atoms' orbitals, made orthogonal by Löwdin's method, and our own script averages over energy, so counts and shares are approximate.", "A shell's centre is the mean energy of the middle 80% of its filled states, over all its element's atoms, and its marks are the means around their 10% and 90% points. Its count includes its share of the bonds, so a formally empty shell has one too.", "What a shell has below the lowest energy that is counted, as in the 2s bands of N, O and F, is left out, so its count can be short.", "Energies are from the valence-band top, and states are counted down to −12 eV. A shell may have gaps between its marks, so its centre is a mean and needn't be a level. Weight in a distant band can pull a mark far out, and the centre too.", "The shares of the highest filled and the lowest empty state are means over any states that are degenerate with them. Those within 0.3 eV can differ, since a flatter band nearby can outweigh that state.", "The empty d shell of Ca is projected on for the shares, and not for the counts.", "The d shell of Ca is wide enough to take in part of the neighbours' states, so its weight in the filled states can be too high.", "The remaining notes are on the crystal's structure and ground state.", "A real form can lie above another if it is made at high pressure or temperature. DFT can also misrank two forms, as r²SCAN puts rutile above anatase, and hcp Co above bcc.", "The gap in r²SCAN is typically 20 to 30% too narrow, by our tests."], "caution": "Some of these results are doubtful; see the notes after them.", "values": {"filled_shells": {"Si 3p": {"electrons_per_atom": 0.9, "centre_eV": -3.92, "lower_mark_eV": -6.8, "upper_mark_eV": -1.3}, "O 2p": {"electrons_per_atom": 5.2, "centre_eV": -2.18, "lower_mark_eV": -5.5, "upper_mark_eV": -0.5}}, "shares_within_0.3_eV_of_the_valence_band_top_percent": {"O 2p": 96, "Ca 3d": 2, "the rest": 2}, "shares_within_0.3_eV_of_the_conduction_band_bottom_percent": {"O 2p": 3, "Si 3p": 2, "Ca 3d": 1, "the rest": 94}, "shares_of_the_highest_filled_state_percent": {"O 2p": 98, "Ca 3d": 1, "the rest": 1}, "shares_of_the_lowest_empty_state_percent": {"Si 3p": 2, "O 2p": 1, "Ca 3d": 1, "the rest": 97}}, "structure": {"cell": {"a": 11.806, "b": 6.846, "c": 10.513, "beta": 111.26}, "sites": [["Ca", "4c", 0.25, 0.25, 0], ["Ca", "8f", 0.0869, 0.2406, 0.499], ["Si", "4e", 0, 0.8407, 0.25], ["Si", "8f", 0.1281, 0.4528, 0.2447], ["O", "4e", 0, 0.358, 0.25], ["O", "8f", 0.0499, 0.0558, 0.8948], ["O", "8f", 0.1116, 0.3061, 0.7478], ["O", "8f", 0.1277, 0.4044, 0.096], ["O", "8f", 0.2293, 0.3989, 0.3877]], "relaxed_in": "r²SCAN", "starting_structure": "a measured one from the Crystallography Open Database"}, "ground_state": {"method": "r²SCAN", "program": "our DFT code", "energy_above_hull_meV_per_atom": 17, "magnetic_order": "none"}, "notes_on_the_results": {"notes": ["The rest of the states lies in shells that aren't named, such as most elements' outer s, or in no orbital, as between the atoms. At the conduction-band bottom it is so large that the named shells are a poor description. Most metals' empty p shells aren't projected on, so their neighbours' counts and shares take in part of that weight.", "The remaining notes are on the crystal's structure and ground state.", "The crystal lies 17 meV per atom above another structure of this formula, a measured one (COD 9005777) in space group P-1."]}, "run_times": {"this_property": ["Our DFT code, r²SCAN single point with density of states, 2 runs (30 atoms, 75 k-points, 600-point k-mesh for the density of states): 52 to 86 s each on 16 vCPUs.", "Of these, the runs added for the analysis of the shells used 14 vCPU-minutes.", "Of these, the runs added for the analysis of the band edges used 23 vCPU-minutes."]}}